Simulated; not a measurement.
{"formula": "LaY2Ag2Al7", "space_group": "R-3m", "property": "electric field gradients and quadrupole couplings", "method": {"name": "r²SCAN", "program": "dft", "known_error": "In our tests on 74 crystals, 83 quadrupole couplings of various elements lay typically 10% from the measured ones, and within 25% four times in five, though small ones can be far off."}, "notes": ["The gradients are for atoms at rest. Vzz is the tensor's principal value of largest size. A coupling is the size of eQVzz/h, for the isotope's tabulated quadrupole moment Q (Stone, IAEA, INDC(NDS)-0833, 2021). A site's number counts its element's sites in the structure's order."], "caution": "Some of these results are doubtful; see the notes after them.", "values": {"sites": {"La": {"Vzz_1e21_V_per_m2": 5.28, "asymmetry": 0.0, "isotope": "139La", "quadrupole_coupling_size_MHz": 26.3, "highest_NQR_line_MHz": 5.63}, "Y": {"Vzz_1e21_V_per_m2": 0.91, "asymmetry": 0.0}, "Ag": {"Vzz_1e21_V_per_m2": -3.55, "asymmetry": 0.0}, "Al1": {"Vzz_1e21_V_per_m2": 0.7, "asymmetry": 0.0, "Vzz_axis": "along c", "isotope": "27Al", "quadrupole_coupling_size_MHz": 2.47, "highest_NQR_line_MHz": 0.741}, "Al2": {"Vzz_1e21_V_per_m2": 1.12, "asymmetry": 0.34, "Vzz_axis": "at 67° to its shortest bond (to Ag)", "isotope": "27Al", "quadrupole_coupling_size_MHz": 3.98, "highest_NQR_line_MHz": 1.17}}}, "structure": {"cell": {"a": 5.596, "c": 26.465}, "sites": [["La", "3a", 0, 0, 0], ["Y", "6c", 0, 0, 0.1422], ["Ag", "6c", 0, 0, 0.3358], ["Al", "3b", 0, 0, 0.5], ["Al", "18h", 0.1628, 0.8372, 0.2492]], "relaxed_in": "r²SCAN", "starting_structure": "a calculated one from the Open Quantum Materials Database"}, "ground_state": {"method": "r²SCAN", "program": "dft", "energy_above_hull_meV_per_atom": 0, "magnetic_order": "none"}, "notes_on_the_results": {"notes": ["By Löwdin's projections, Al1's p orbital along the axis of Vzz holds 0.68 electrons, and the two across it 0.81 each on average; Al2's p orbital along the axis of Vzz holds 0.70 electrons, and the two across it 0.86 each on average. These counts move charge from anions to cations, so they compare only between sites with like neighbours, and to about 0.03 electron. In our tests an imbalance of under 0.2 electron followed the gradient poorly.", "At La, Y and Ag, a coarser mesh of k-points may change the gradient by up to a quarter, or by 0.04 × 10²¹ V/m² where it is small."]}, "run_times": {"this_property": ["r²SCAN single point with electric field gradients (12 atoms, 864 k-points): 11 s on 16 vCPUs (AMD EPYC).", "r²SCAN single point with electric field gradients (12 atoms, 392 k-points): 18 s on 4 vCPUs (AMD EPYC).", "r²SCAN single point (12 atoms, 392 k-points): 19 s on 4 vCPUs (AMD EPYC).", "Together these used 5.4 vCPU-minutes."]}}